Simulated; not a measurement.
{"formula": "TiNbPt6", "space_group": "P4/mmm", "property": "plasma frequency and Fermi velocity", "method": {"name": "r²SCAN", "program": "The DFT code and BoltzTraP2 26.3.1", "known_error": "In our tests on 28 metals, its plasma frequencies missed the measured ones by 13% in the median and were mostly too high, most of all in the magnets Fe and FeSn, at 1.7 and 2.6 times the measured."}, "notes": ["BoltzTraP2 interpolated the bands from 1326 irreducible k-points. The sums over the Fermi surface are at 300 K, without spin–orbit coupling. The plasma frequency is Drude's, unscreened. All electrons are taken to have one mean free path λ, which isn't calculated. Correlations that make electrons heavier are left out.", "These are the figures of the magnetic order that is given, and can change much with that order."], "caution": "The crystal's structure or ground state is in some doubt; see the notes after the results.", "structure": {"cell": {"a": 3.948, "c": 7.901}, "sites": [["Ti", "1a", 0, 0, 0], ["Nb", "1b", 0, 0, 0.5], ["Pt", "1c", 0.5, 0.5, 0], ["Pt", "1d", 0.5, 0.5, 0.5], ["Pt", "4i", 0, 0.5, 0.2483]], "relaxed_in": "r²SCAN", "starting_structure": "a calculated one from the Alexandria database"}, "values": {"plasma_frequency_eV": 2.94, "rms_fermi_velocity_1e5_m_per_s": 2.58, "resistivity_times_mean_free_path_1e-16_ohm_m2": 16.6, "lowest_plasma_frequency_eV": 2.87, "highest_plasma_frequency_eV": 2.98, "resistivity_times_mean_free_path_along_best_axis_1e-16_ohm_m2": 16.6, "resistivity_times_mean_free_path_along_worst_axis_1e-16_ohm_m2": 16.6}, "ground_state": {"method": "r²SCAN", "program": "dft", "energy_above_hull_meV_per_atom": 80, "magnetic_order": "antiferromagnetic", "kind_of_order_is_decided_in_this_method": false}, "notes_on_the_results": {"notes": ["The plasma frequency is 2.98 eV in the ab plane and 2.87 along c, with a root mean square of 2.94. On their own k-mesh, these sums have 0.76 states per eV and atom at the Fermi level.", "The remaining notes are on the crystal's structure and ground state.", "The magnetic order is undecided, since the lowest states are too close to rank with confidence. DFT often gives a metal weak moments that the real one lacks, so this one's may not be real."]}, "run_times": {"this_property": ["r²SCAN single point with band energies, 13 runs (16 atoms, 392 k-points, spin-polarised): from 36 s (bands at 270 k-points) to 2.1 min (bands at 320 k-points) on 16 vCPUs, summing to 15 min.", "BoltzTraP2, band interpolation and Boltzmann transport, 5 runs (16 atoms, 26 bands): from 5 s (40 irreducible k-points) to 17 s (1,326 irreducible k-points) on 4 vCPUs (AMD EPYC), summing to 44 s.", "Together these used 4.2 vCPU-hours."]}}